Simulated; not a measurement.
{"material": "amorphous Ta₅₁La₃₄Nb₁₅ oxide", "family": "optical oxide films and glasses", "design": {"base": "Ta", "second": "La", "second_percent": 34, "third": "Nb", "third_percent": 15, "fourth": null, "fourth_percent": 0}, "nominal_atomic_percent": {"La": 10.76, "Nb": 4.75, "O": 68.35, "Ta": 16.14}, "method": "One cell of this glass, which learned potentials quenched from the melt and DFT then relaxed. One cell's values scatter about the glass's. Springs kept the hot anions from pairing. So fast a quench leaves more disorder than a real glass has, and the composition may really crystallise or unmix. VASP then calculated the cells in r²SCAN+rVV10 at one k-point, without spin. A cell counts as relaxed if no force is over 0.15 eV/Å. A learned potential proposes how the ions follow a strain or a field, and directions in which it slides are pinned. That can leave one cell's modulus a fifth too high. The moduli are Voigt's averages, an upper bound. Neighbours are counted within 1.32 times the cation's usual distance to its three nearest anions, and their means are over the cations. The mean bond length averages each kind of bond's median. The formation energy is from the elements' crystals and molecules, whose runs had their own cutoff and k-meshes, with no correction. The electrons' responses are plain r²SCAN's. The spectrum is of independent electrons on a finer mesh, with the empty bands raised by HSE06's shift. Tauc's line is fitted where α is 30,000 to 200,000 per cm, and no gap is given where it ends well below the cells' lowest transitions. The index is at 633 nm, from ε∞ in a finite field, with that spectrum's dispersion.", "check_against_measurements": {"summary": "Against measurements on dense films and bulk glasses of oxides and oxynitrides, this method's mean error, and its root-mean-square error in a change, were: density 1% low and 5% (45 cases); Young's modulus 18% low and 21% (29 cases); index 1% high and 3% (34 cases); dielectric constant κ 3% low and 37% (76 cases); Tauc gap 13% low and 23% (31 cases, and 1 with no value). Over amorphous materials of all sorts, they were 1% high and 2% for 50 bond lengths, and 1% high and 13% for 53 coordination numbers. No formation energy or thermal conductivity was compared.", "properties": {"density": {"bar": "met", "least_change_taken_as_resolved": "12%"}, "Young's modulus": {"bar": "missed, with an error in a change of 21% (23% among films), against a bar of 11% and 64% for predicting no change", "least_change_taken_as_resolved": "26%"}, "refractive index": {"bar": "missed, with an error in a change of 4.1% among films, against a bar of 3.5% and 19% for predicting no change", "least_change_taken_as_resolved": "7%"}, "dielectric constant κ": {"bar": "missed, with an error in a change of 37% (45% among films), against a bar of 15% and 90% for predicting no change", "least_change_taken_as_resolved": "57%"}, "Tauc gap": {"bar": "missed, with an error in a change of 23%, against a bar of 9% and 39% for predicting no change", "least_change_taken_as_resolved": "26%"}, "mean bond length": {"bar": "missed, with an error in a change of 2.7% among films, against a bar of 2% and 22% for predicting no change", "least_change_taken_as_resolved": "4%"}, "mean coordination number": {"bar": "missed, with an error in a change of 13% (15% among films), against a bar of 10% and 69% for predicting no change", "least_change_taken_as_resolved": "17%"}}}, "known_limit": "In the comparison with measurements, five of nine films with much La or Zr had a calculated κ of 1.6 to 1.8 times the measured one, though two of LaLuO₃ had a third too little. So a rise in κ that comes from adding either may not be real.", "atoms_in_the_cell": {"La": 10, "Nb": 5, "O": 70, "Ta": 17}, "density_g_per_cm3": 6.608, "youngs_modulus_gpa": 75.934, "mean_coordination": 6.156, "mean_bond_length_angstrom": 2.166, "formation_energy_ev_per_atom": -3.255, "bulk_modulus_gpa": 74.426, "shear_modulus_gpa": 28.548, "failures": [], "structure_from_the_learned_potential": {"cubic_cell_side_angstrom": 11.603, "positions_angstrom": {"La": [[4.749, 5.657, 8.561], [3.251, 10.534, 6.826], [10.994, 4.669, 10.474], [8.548, 10.798, 7.637], [6.906, 11.115, 4.111], [9.14, 5.792, 2.647], [5.339, 5.895, 1.627], [1.459, 9.061, 2.092], [10.932, 4.649, 6.473], [2.194, 2.371, 9.065]], "Nb": [[2.371, 7.01, 5.638], [2.335, 6.332, 10.97], [7.673, 7.407, 5.344], [1.097, 1.15, 0.349], [0.202, 1.285, 6.541]], "O": [[8.365, 7.367, 9.648], [5.573, 3.76, 6.377], [6.736, 2.639, 11.025], [10.326, 4.366, 4.204], [6.368, 8.055, 11.117], [4.401, 3.179, 9.588], [8.011, 8.488, 7.009], [0.444, 1.471, 2.084], [1.002, 9.483, 9.316], [2.361, 10.951, 0.802], [6.839, 10.281, 9.206], [1.652, 0.569, 7.408], [0.781, 5.769, 0.41], [3.661, 5.678, 6.257], [3.743, 10.036, 9.076], [10.467, 8.838, 7.881], [4.825, 3.44, 1.252], [2.203, 7.161, 9.136], [10.19, 0.831, 7.24], [3.945, 8.264, 6.031], [2.81, 2.143, 11.585], [9.505, 6.353, 0.231], [9.034, 3.454, 10.942], [4.956, 0.557, 11.392], [4.176, 6.002, 10.978], [5.624, 1.716, 4.711], [8.831, 0.899, 0.543], [0.825, 3.94, 2.429], [7.454, 7.21, 1.653], [9.721, 3.233, 1.928], [7.372, 4.43, 1.521], [11.342, 11.29, 0.134], [10.956, 6.511, 8.738], [7.095, 2.206, 8.178], [6.827, 4.982, 9.321], [2.382, 8.313, 4.149], [4.957, 4.132, 3.674], [0.426, 2.926, 7.627], [0.293, 2.387, 10.863], [9.064, 9.404, 0.178], [6.446, 8.673, 4.49], [4.298, 9.659, 11.373], [9.045, 10.47, 5.288], [5.237, 7.855, 8.621], [0.27, 11.356, 5.168], [0.019, 7.025, 2.609], [4.669, 6.754, 3.909], [6.178, 10.608, 1.896], [11.1, 10.296, 2.542], [9.394, 4.068, 8.466], [6.233, 6.392, 6.519], [4.564, 10.526, 4.833], [9.085, 7.56, 4.258], [9.062, 6.184, 6.598], [1.853, 5.75, 4.278], [6.865, 0.245, 6.42], [8.785, 10.921, 2.715], [9.936, 1.336, 3.94], [1.878, 4.783, 9.938], [4.172, 0.942, 2.427], [3.888, 9.382, 2.436], [0.89, 6.423, 6.695], [6.936, 1.861, 2.324], [2.892, 6.401, 1.602], [1.939, 8.37, 11.47], [0.386, 2.561, 5.038], [7.117, 5.77, 4.287], [4.291, 1.215, 7.385], [1.862, 0.244, 10.136], [1.595, 8.731, 6.725]], "Ta": [[2.419, 10.083, 10.497], [11.105, 2.838, 3.32], [8.219, 7.702, 0.01], [5.52, 9.178, 9.818], [8.122, 2.805, 0.944], [10.32, 11.122, 4.119], [5.848, 1.836, 6.723], [5.266, 2.383, 2.955], [1.317, 5.745, 2.431], [9.71, 10.959, 1.038], [5.371, 5.34, 5.221], [4.424, 8.731, 4.218], [4.733, 2.41, 11.244], [7.853, 3.508, 9.353], [9.265, 7.372, 8.047], [0.728, 7.972, 8.211], [4.523, 10.917, 1.289]]}}, "structure_relaxed_by_dft": {"cubic_cell_side_angstrom": 11.498, "positions_angstrom": {"La": [[4.734, 5.67, 8.394], [3.085, 10.381, 6.773], [10.818, 4.68, 10.492], [8.603, 10.892, 7.639], [6.914, 11.031, 4.071], [9.046, 5.664, 2.789], [5.301, 5.994, 1.474], [1.401, 8.852, 1.959], [10.565, 4.706, 6.559], [2.091, 2.429, 8.776]], "Nb": [[2.297, 6.791, 5.493], [2.274, 6.313, 10.747], [7.571, 7.381, 5.486], [0.999, 1.128, 0.149], [0.309, 1.317, 6.116]], "O": [[8.343, 7.47, 9.843], [5.633, 3.724, 6.364], [6.57, 2.654, 10.929], [10.475, 4.19, 4.262], [6.287, 7.957, 11.264], [4.256, 3.194, 9.457], [7.93, 8.541, 7.059], [11.366, 1.193, 1.805], [1.337, 9.512, 8.839], [2.291, 10.855, 0.726], [7.023, 10.199, 9.347], [1.67, 0.66, 7.177], [0.711, 5.954, 0.332], [3.611, 5.543, 6.165], [3.946, 10.057, 8.996], [10.403, 8.851, 7.918], [4.659, 3.428, 1.253], [2.201, 7.055, 8.9], [10.278, 0.877, 7.053], [3.835, 8.1, 5.954], [2.645, 2.163, 0.025], [9.422, 6.395, 0.481], [8.843, 3.581, 10.991], [4.802, 0.57, 11.298], [4.109, 5.944, 10.789], [5.564, 1.657, 4.679], [8.723, 0.99, 0.384], [0.689, 3.795, 2.002], [7.399, 7.236, 1.941], [9.431, 3.112, 2.152], [7.186, 4.46, 1.558], [11.262, 11.056, 11.352], [10.813, 6.485, 8.676], [7.092, 2.088, 8.155], [6.813, 4.958, 9.149], [2.374, 8.063, 3.993], [4.665, 4.02, 3.739], [0.553, 3.013, 7.062], [0.178, 2.333, 10.543], [8.964, 9.49, 0.552], [6.417, 8.593, 4.487], [4.26, 9.545, 11.307], [9.036, 10.242, 5.24], [5.396, 7.819, 8.639], [0.508, 11.02, 5.065], [11.489, 6.814, 2.675], [4.741, 6.655, 3.798], [6.101, 10.537, 1.906], [10.953, 10.014, 2.54], [9.393, 3.88, 8.522], [6.044, 6.462, 6.443], [4.498, 10.39, 4.825], [9.102, 7.312, 4.526], [8.699, 6.13, 6.903], [1.892, 5.471, 4.144], [6.888, 0.218, 6.348], [8.911, 11.412, 2.813], [10.224, 1.344, 4.436], [1.728, 4.728, 9.82], [3.924, 0.884, 2.477], [3.8, 9.275, 2.405], [0.811, 6.273, 6.602], [6.7, 1.83, 2.284], [2.812, 6.379, 1.514], [1.889, 8.352, 11.15], [1.05, 2.279, 4.447], [7.142, 5.558, 4.411], [4.27, 1.164, 7.346], [1.878, 0.324, 9.933], [1.448, 8.549, 6.405]], "Ta": [[2.496, 10.048, 10.307], [11.15, 2.704, 3.269], [8.168, 7.786, 0.319], [5.615, 9.143, 9.84], [7.942, 2.796, 1.046], [10.351, 10.917, 4.145], [5.818, 1.786, 6.674], [5.026, 2.333, 2.956], [1.289, 5.575, 2.336], [9.788, 11.136, 1.073], [5.371, 5.226, 5.11], [4.379, 8.613, 4.19], [4.586, 2.425, 11.125], [7.751, 3.438, 9.345], [9.104, 7.442, 8.189], [0.701, 7.908, 7.993], [4.412, 10.822, 1.323]]}}, "run_times": ["melt and quench on the learned potential PET-MAD-S 1.6 (with VASP's single points, to correct its pressure), 6 runs (101 to 102 atoms): 9,608 to 10,499 s each on 4 vCPUs (AMD EPYC).", "r²SCAN+rVV10 relaxation in VASP, 6 runs (101 to 102 atoms): 846 to 4,076 s each on 16 vCPUs (AMD EPYC, Intel Xeon).", "r²SCAN response to a field in VASP, 4 runs (101 atoms): 2,169 to 4,315 s each on 16 vCPUs (AMD EPYC, Intel Xeon).", "r²SCAN+rVV10 force constants in VASP, 4 runs (101 atoms): 965 to 2,422 s each on 16 vCPUs (AMD EPYC, Intel Xeon).", "r²SCAN+rVV10 elastic constants in VASP, 4 runs (101 to 102 atoms): 1,321 to 1,976 s each on 16 vCPUs (AMD EPYC, Intel Xeon).", "HSE06 levels in VASP, 4 runs (101 atoms): 409 to 633 s each on 16 vCPUs (AMD EPYC, Intel Xeon).", "r²SCAN optical spectrum in VASP, 4 runs (101 atoms): 718 to 1,069 s each on 16 vCPUs (AMD EPYC, Intel Xeon).", "r²SCAN response to a field in VASP (again, by damped steps, as the Born charges had missed their sum rule) (101 atoms): 3,969 s on 16 vCPUs (Intel Xeon).", "r²SCAN+rVV10 elastic constants in VASP, with no result, 2 runs: 2,164 to 3,605 s each on 16 vCPUs (AMD EPYC, Intel Xeon)."]}